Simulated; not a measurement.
{"material": "amorphous SiO₂/largely crystalline HfO₂ with an oxide layer of 75% Na and 25% Sn", "family": "dipole layers between amorphous silica and largely crystalline hafnia", "design": {"dopant": "Sn", "codopant": "Na", "share": 75}, "added_cations_1e14_per_cm2": {"Na": 5.44, "Sn": 1.81}, "method": "Learned potentials made this structure. NEP89 quenched the two films, and PET-MAD relaxed them, and then, with every mass set to 25 u, melted the middle of the stack at 5000 K, held it at 3200 K for 4.5 ps, cooled it to 1400 K in 9 ps and then to 100 K, and relaxed it. r²SCAN at 500 eV (PAW, Γ point, dipole correction) then relaxed it for up to 12 steps, towards 0.12 eV/Å. Atoms tagged 0 stayed where the potentials put them, and those tagged 2 moved as one body. The undoped stacks' and crystalline oxides' values were calculated beforehand in the DFT code, with the same PAW files. A threshold shift is the vacuum step of a blank, which is the same stack with a layer of HfO₂, less this stack's.", "check_against_measurements": "This method missed its check: for six elements, differences between mean shifts were 0.32 V off, where 0.25 was allowed and predicting no change gives 0.44. That supports a large change's direction, and not its size. The other quantities are unchecked. No measured shift was compared for Na. No measured shift was compared for Sn.", "limits": "There is no silicon channel, gate metal or fixed charge, and the layer was put at the interface by hand. The potentials have no explicit long-range electrostatics. PET-MAD's energies favour large dipoles more than r²SCAN's do, so it probably exaggerates differences between layers. The slab's free faces can set its gap. The melt's height is fixed by an assumed volume for each oxide, which the added thickness mostly repeats.", "note": "This is one small glass. Its step scatters from glass to glass by 0.6 to 1.2 V, depending on the layer, so only the mean of many is a prediction. A state's shares are as the DFT code divides it among the atoms, and another division would give other shares.", "zero_of_the_shifts": "The blank only adds HfO₂ to HfO₂, which should shift nothing, yet its vacuum step lies 0.26 ± 0.05 V from that of the stack with no layer, for an unknown cause. So the zero of these shifts is unsure by about that much, and those from the blank were mostly more negative than the measured ones.", "threshold_shift_of_all_cells_V": {"mean": -1.238, "standard_error": 0.077, "cells": 121, "mean_from_the_stack_with_no_layer": -0.966}, "r2SCAN": {"vacuum_step_hafnia_less_silica_eV": 0.984, "slab_gap_eV": 3.27, "highest_filled_state_shares": {"O": 0.95, "Si": 0.0, "Hf": 0.05, "Na": 0.0, "Sn": 0.0}, "lowest_empty_state_shares": {"O": 0.69, "Si": 0.25, "Hf": 0.0, "Na": 0.05, "Sn": 0.01}, "threshold_shift_V": -1.982, "largest_force_left_eV_per_angstrom": 0.053, "dopants": {"Na": {"effective_coordination_number": 3.88, "oxygen_bond_angstrom": 2.355, "share_of_its_oxygens_on_Si": 0.7, "share_of_its_oxygens_on_Hf": 0.48}, "Sn": {"effective_coordination_number": 5.24, "oxygen_bond_angstrom": 2.06, "share_of_its_oxygens_on_Si": 0.27, "share_of_its_oxygens_on_Hf": 0.73}}, "Si_O_Si_bridges": 44, "oxygens_on_one_Si": 9, "O_O_bonds": 0}, "structure_from_the_learned_potentials": {"cell_angstrom": [10.5, 10.5, 29.0], "elements": "O O Si Si Si Si O Si O O O Si O O O O O O O O Si Si Si Si O O O O O O O Si O O O O O O Si O Si O O O Si Si Si Si O O Si Si Si O O O Si O O O O O O Si Si Si O O O O O O Hf O O O Hf O Hf O O Hf Hf O Hf O O O O Hf O Hf Hf O O O O O O O O O O O O O O O O Hf O O Hf Hf O Hf O O O O Hf Hf Hf O Hf Hf Hf Hf O O O O O O Hf O O O O Hf Hf O O Hf O Na Na O Na O Sn O Na Sn Na O Na O O", "tags": "010000111110011101010010010000100010011011011011111011111011000100110000112111222221222122211122112221212111111212222112121212211211222112112121111111111111111", "positions_angstrom": [[1.488, 1.186, 7.255], [3.317, 1.498, 10.03], [5.208, 3.607, 6.599], [2.001, 6.512, 8.82], [0.108, 1.765, 7.949], [2.524, 10.424, 7.029], [9.005, 2.658, 11.271], [10.423, 3.37, 16.158], [2.885, 3.216, 11.832], [3.167, 0.561, 12.563], [7.245, 10.166, 11.119], [10.142, 4.735, 8.249], [2.964, 9.984, 8.548], [8.889, 7.989, 10.843], [4.386, 9.765, 10.74], [9.822, 2.146, 15.257], [0.076, 7.246, 5.456], [8.788, 7.251, 13.506], [6.92, 10.474, 6.468], [5.923, 1.573, 12.504], [5.449, 0.636, 6.802], [6.545, 5.991, 6.741], [3.923, 4.469, 11.951], [3.738, 6.014, 6.464], [5.057, 3.62, 8.215], [6.815, 4.048, 10.289], [7.717, 6.801, 5.985], [5.443, 2.107, 6.122], [2.614, 6.814, 5.631], [1.752, 9.341, 6.097], [2.357, 7.038, 10.233], [5.653, 4.68, 9.279], [9.348, 0.839, 7.44], [1.266, 7.563, 7.824], [5.544, 9.474, 12.911], [9.539, 5.99, 7.429], [3.376, 6.123, 8.049], [2.758, 8.372, 12.295], [8.381, 4.114, 10.752], [9.103, 8.836, 6.57], [3.907, 9.546, 12.588], [0.382, 2.004, 9.494], [10.342, 3.314, 7.469], [9.65, 0.044, 10.542], [5.548, 2.56, 13.775], [9.23, 7.217, 6.385], [2.616, 1.634, 11.518], [6.656, 0.101, 12.569], [4.454, 4.854, 10.406], [9.121, 4.432, 9.387], [10.153, 1.543, 10.875], [4.172, 0.146, 9.427], [2.118, 6.998, 11.826], [6.839, 2.703, 14.727], [8.742, 5.344, 11.753], [0.518, 6.819, 12.065], [9.337, 6.923, 12.079], [7.96, 9.428, 8.665], [0.977, 1.53, 11.818], [5.669, 3.031, 19.737], [6.523, 4.466, 6.173], [3.907, 4.44, 6.036], [3.986, 0.092, 6.282], [8.421, 9.468, 10.282], [1.427, 7.761, 6.207], [8.323, 10.082, 7.238], [5.056, 4.007, 13.028], [3.024, 5.748, 12.427], [5.176, 6.732, 6.274], [1.083, 5.178, 8.86], [6.45, 5.825, 8.391], [5.37, 0.556, 8.421], [7.472, 1.933, 19.428], [4.011, 8.671, 17.722], [7.47, 4.346, 21.722], [9.299, 8.26, 19.54], [5.781, 9.77, 18.151], [7.689, 0.781, 17.727], [7.471, 8.127, 23.101], [0.475, 6.88, 21.52], [3.97, 4.351, 21.732], [5.721, 5.462, 22.006], [3.969, 8.13, 23.107], [7.346, 5.87, 17.921], [5.721, 0.218, 22.014], [0.471, 4.35, 21.732], [9.22, 1.581, 23.494], [5.62, 5.741, 19.877], [2.22, 1.586, 23.501], [3.97, 2.882, 23.125], [5.721, 1.583, 23.492], [0.532, 7.128, 19.361], [7.488, 7.238, 19.405], [2.052, 2.997, 19.299], [2.221, 9.278, 23.538], [2.22, 4.03, 23.545], [7.465, 8.647, 17.868], [0.579, 8.493, 17.702], [9.217, 4.026, 23.543], [0.473, 9.604, 21.722], [3.963, 1.632, 21.538], [5.805, 0.491, 19.804], [2.219, 6.835, 23.485], [6.005, 10.274, 16.043], [7.469, 1.628, 21.536], [9.123, 3.113, 19.804], [10.276, 2.947, 17.73], [5.691, 8.262, 19.615], [1.525, 3.752, 16.081], [5.693, 4.502, 18.318], [4.037, 3.404, 17.829], [3.958, 6.88, 21.521], [9.289, 9.733, 18.065], [0.472, 8.128, 23.106], [5.723, 9.274, 23.533], [2.221, 0.224, 22.019], [7.471, 9.601, 21.715], [0.522, 5.576, 18.047], [2.227, 0.046, 16.164], [3.969, 9.605, 21.722], [2.174, 9.835, 18.131], [0.47, 2.881, 23.126], [3.919, 1.949, 19.372], [9.222, 6.831, 23.473], [0.306, 1.907, 19.453], [9.22, 5.462, 22.005], [2.22, 5.468, 22.01], [3.937, 7.186, 19.362], [7.342, 3.373, 17.902], [5.724, 4.028, 23.544], [4.27, 1.981, 14.625], [2.324, 0.521, 19.849], [5.719, 6.834, 23.472], [0.472, 1.633, 21.539], [7.47, 2.879, 23.122], [2.24, 8.286, 19.598], [9.168, 5.808, 19.863], [9.219, 9.271, 23.531], [2.348, 5.732, 19.829], [9.026, 4.577, 18.224], [9.222, 0.218, 22.015], [4.124, 0.688, 17.812], [7.469, 6.874, 21.518], [8.039, 1.061, 15.572], [3.625, 9.273, 14.298], [8.196, 4.972, 14.303], [2.722, 3.414, 8.96], [0.444, 0.481, 18.085], [3.736, 7.423, 15.805], [9.118, 9.944, 16.018], [4.118, 0.219, 15.605], [3.916, 5.913, 17.682], [0.591, 9.289, 15.182], [2.294, 4.534, 17.967], [7.632, 8.549, 14.89], [9.384, 4.611, 16.126], [1.89, 2.002, 14.599], [9.127, 0.496, 19.865], [7.758, 0.157, 13.752]]}, "structure_after_r2SCAN": {"cell_angstrom": [10.5, 10.5, 29.0], "elements": "O O Si Si Si Si O Si O O O Si O O O O O O O O Si Si Si Si O O O O O O O Si O O O O O O Si O Si O O O Si Si Si Si O O Si Si Si O O O Si O O O O O O Si Si Si O O O O O O Hf O O O Hf O Hf O O Hf Hf O Hf O O O O Hf O Hf Hf O O O O O O O O O O O O O O O O Hf O O Hf Hf O Hf O O O O Hf Hf Hf O Hf Hf Hf Hf O O O O O O Hf O O O O Hf Hf O O Hf O Na Na O Na O Sn O Na Sn Na O Na O O", "tags": "010000111110011101010010010000100010011011011011111011111011000100110000112111222221222122211122112221212111111212222112121212211211222112112121111111111111111", "positions_angstrom": [[1.488, 1.186, 7.255], [3.317, 1.514, 9.979], [5.208, 3.607, 6.599], [2.001, 6.512, 8.82], [0.108, 1.765, 7.949], [2.524, 10.424, 7.029], [9.012, 2.737, 11.272], [10.421, 4.032, 15.815], [2.875, 3.318, 11.681], [3.202, 0.665, 12.486], [7.185, 10.365, 10.965], [10.142, 4.735, 8.249], [2.964, 9.984, 8.548], [8.82, 8.083, 10.796], [4.379, 9.754, 10.72], [9.836, 2.783, 14.932], [0.076, 7.246, 5.456], [8.614, 7.442, 13.415], [6.92, 10.474, 6.468], [5.864, 1.815, 12.297], [5.449, 0.636, 6.802], [6.545, 5.991, 6.741], [3.842, 4.623, 11.827], [3.738, 6.014, 6.464], [5.057, 3.62, 8.215], [6.8, 4.086, 10.306], [7.717, 6.801, 5.985], [5.443, 2.107, 6.122], [2.614, 6.814, 5.631], [1.752, 9.341, 6.097], [2.272, 7.144, 10.204], [5.653, 4.68, 9.279], [9.348, 0.839, 7.44], [1.266, 7.563, 7.824], [5.602, 9.713, 12.841], [9.539, 5.99, 7.429], [3.376, 6.123, 8.049], [2.795, 8.458, 12.282], [8.375, 4.186, 10.76], [9.103, 8.836, 6.57], [3.95, 9.663, 12.533], [0.364, 2.022, 9.489], [10.342, 3.314, 7.469], [9.641, 0.103, 10.564], [5.535, 2.858, 13.542], [9.23, 7.217, 6.385], [2.616, 1.719, 11.465], [6.651, 0.372, 12.423], [4.4, 4.971, 10.295], [9.096, 4.449, 9.369], [10.142, 1.604, 10.894], [4.172, 0.146, 9.427], [2.047, 7.143, 11.805], [6.862, 3.116, 14.403], [8.735, 5.457, 11.706], [0.446, 7.021, 12.063], [9.265, 7.06, 12.052], [7.96, 9.428, 8.665], [0.988, 1.617, 11.8], [5.671, 3.755, 19.405], [6.523, 4.466, 6.173], [3.907, 4.44, 6.036], [3.986, 0.092, 6.282], [8.386, 9.566, 10.271], [1.427, 7.761, 6.207], [8.323, 10.082, 7.238], [5.052, 4.294, 12.831], [2.892, 5.832, 12.329], [5.176, 6.732, 6.274], [1.083, 5.178, 8.86], [6.45, 5.825, 8.391], [5.37, 0.556, 8.421], [7.483, 2.658, 19.077], [4.046, 9.329, 17.356], [7.472, 5.102, 21.373], [9.313, 8.976, 19.254], [5.808, 10.452, 17.847], [7.73, 1.464, 17.368], [7.472, 8.883, 22.752], [0.477, 7.636, 21.171], [3.972, 5.108, 21.383], [5.723, 6.219, 21.656], [3.97, 8.886, 22.758], [7.338, 6.574, 17.559], [5.722, 0.975, 21.665], [0.472, 5.107, 21.382], [9.222, 2.337, 23.145], [5.636, 6.479, 19.526], [2.221, 2.342, 23.152], [3.972, 3.638, 22.776], [5.722, 2.339, 23.142], [0.537, 7.812, 19.026], [7.5, 7.933, 19.067], [2.05, 3.706, 18.956], [2.222, 10.034, 23.189], [2.222, 4.787, 23.195], [7.496, 9.339, 17.559], [0.576, 9.158, 17.402], [9.218, 4.782, 23.194], [0.475, 10.361, 21.372], [3.964, 2.389, 21.189], [5.813, 1.235, 19.444], [2.22, 7.592, 23.136], [6.042, 10.836, 15.738], [7.47, 2.384, 21.187], [9.121, 3.85, 19.452], [10.256, 3.614, 17.382], [5.698, 8.99, 19.293], [1.526, 4.407, 15.75], [5.689, 5.192, 17.998], [4.038, 4.072, 17.487], [3.96, 7.637, 21.172], [9.322, 10.414, 17.79], [0.474, 8.884, 22.757], [5.724, 10.03, 23.184], [2.222, 0.98, 21.67], [7.472, 10.357, 21.366], [0.529, 6.256, 17.697], [2.2, 0.557, 15.817], [3.97, 10.362, 21.372], [2.176, 10.518, 17.837], [0.472, 3.637, 22.777], [3.931, 2.637, 19.019], [9.223, 7.587, 23.124], [0.31, 2.624, 19.108], [9.222, 6.218, 21.656], [2.222, 6.224, 21.661], [3.955, 7.893, 19.035], [7.332, 4.068, 17.544], [5.725, 4.784, 23.195], [4.248, 2.338, 14.38], [2.335, 1.251, 19.514], [5.72, 7.59, 23.123], [0.474, 2.389, 21.19], [7.472, 3.635, 22.773], [2.26, 8.997, 19.263], [9.173, 6.533, 19.491], [9.221, 10.028, 23.182], [2.341, 6.456, 19.474], [9.02, 5.277, 17.862], [9.224, 0.974, 21.665], [4.091, 1.324, 17.478], [7.47, 7.631, 21.168], [8.106, 1.584, 15.278], [3.696, 9.478, 14.218], [7.94, 5.281, 14.151], [2.732, 3.452, 8.989], [0.476, 1.17, 17.758], [3.889, 7.819, 15.589], [9.204, 10.512, 15.729], [4.109, 0.58, 15.361], [3.935, 6.56, 17.385], [0.635, 9.594, 15.052], [2.295, 5.217, 17.628], [7.694, 8.972, 14.83], [9.388, 5.272, 15.777], [1.82, 2.433, 14.549], [9.129, 1.236, 19.517], [7.83, 0.546, 13.494]]}, "run_times": ["melt and quench of 2 cells with the learned potential PET-MAD, 64 runs (159 atoms): 3,221 to 5,228 s each on 4 vCPUs (AMD EPYC, Intel Xeon).", "r²SCAN relaxation, 124 runs (159 atoms): 97 to 925 s each on 16 vCPUs (AMD EPYC, Intel Xeon).", "HSE06 single point, 4 runs (159 atoms): 355 to 766 s each on 16 vCPUs (AMD EPYC, Intel Xeon)."]}